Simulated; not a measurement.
{"title": "Ligand swap with a co-reactant, on α-cristobalite SiO₂(101) with 4.9 single silanols per nm²: first ZnCl₂ binds at O–H and loses Cl as HCl; and in this step Sb(SiMe₃)₃ binds to the grafted group, whose Cl leaves with one SiMe₃", "sort": "ligand swap with a co-reactant", "process": "Steps of this sort occur in a co-reactant's half-cycle of atomic layer deposition. These molecules and this surface are one of many combinations that were calculated for comparison, and need not be a working process.", "equation": "O–ZnCl* + Sb(SiMe₃)₃ → O–Zn(Sb(SiMe₃)₂)* + SiMe₃Cl", "notation": "A star marks what is bound to the surface. The atoms before a grafted atom count the surface's hydrogens that its ligands have taken, and it may be bonded to more. SiMe₃ is trimethylsilyl.", "surface": "α-cristobalite SiO₂(101) with 4.9 single silanols per nm², carrying the product of O–H* + ZnCl₂ → O–ZnCl* + HCl. Its Zn atom is bonded to one O and one OH of the face's own", "molecules": ["ZnCl₂, zinc dichloride", "Sb(SiMe₃)₃, tris(trimethylsilyl)antimony"], "series": [{"series": "on α-cristobalite SiO₂(101) with 4.9 single silanols per nm²: first MCl₂ binds at O–H and loses Cl as HCl; and in this step Sb(SiMe₃)₃ binds to the grafted group, whose Cl leaves with one SiMe₃", "what_changes": "the central atom M", "here": "Zn"}, {"series": "on α-cristobalite SiO₂(101) with 4.9 single silanols per nm²: first ZnCl₂ binds at O–H and loses Cl as HCl; and in this step a molecule binds to the grafted group, whose Cl leaves with one SiMe₃", "what_changes": "the molecule", "here": "Sb(SiMe₃)₃"}], "method": {"slab": "The slab was cut from the bulk crystal, with two sheets of tetrahedra. Its lowest layers are held at the bulk's places, and their cut bonds are capped with H. Its top was annealed with the learned potential PET-MAD-S 1.6, and r²SCAN+rVV10 then chose among several forms. The cell has r²SCAN+rVV10's own lattice constants. For this record DFT relaxed all but the 40 held atoms of the slab's 113 (ZnSi₃₂H₁₅O₆₄Cl), in a periodic cell of 12.86 by 12.86 Å at 99° (1.63 nm²) that is 27.5 Å high.", "dft": "Plane-wave PAW DFT in our DFT code, with a cutoff of 540 eV (around which the plane waves fade out), the Γ point alone, Gaussian smearing of 0.01 eV and a dipole correction. Each gas is one molecule in a box, at the same cutoff. Structures were converged on r²SCAN+rVV10's own forces, to 0.03 eV/Å unless a doubt says otherwise, by our optimiser, in which a learned potential only chooses the next point. Each energy is then a single point with a search for lower electronic states, magnetic ones included. The values in HSE06-D3(BJ), rev-vdW-DF2, RPBE and ωB97M-V are such single points on r²SCAN+rVV10's structures, and not those methods' own minima or saddles. RPBE has no dispersion term, so can put a state that dispersion binds, as it does a large adsorbed molecule, far too high.", "search": "Paths were searched with the potential PET-MAD (PET-MAD-S 1.6, learned from r²SCAN without spin), with D3(BJ) added. From 1 choice of reacting atoms it relaxed 224 poses with the bonds half made, tried to climb from 36 of them to saddles, and drove the bonds from 20 other starts, and found 33 paths, repeats included. A second learned potential made 189 further searches for saddles and relaxed 200 poses of the adsorbed gas. 10 of the lowest paths were then tried in DFT. The record gives one that runs downhill from the gas if there is one, and otherwise the lowest, preferring those without side reactions. Each saddle has a negative curvature in DFT, and was followed down on both sides. A lower path, or another reaction altogether, may exist. Any barrier between the gas and the path's start wasn't searched for in DFT.", "zero_point_terms": "They are harmonic, from the vibrations of 11 atoms at and around the reacting bonds, with all the others held. Each is for r²SCAN+rVV10's own states, and needn't suit a method whose value is between others. None is given for a value whose free molecule isn't wholly among those atoms.", "warnings": "The optimiser's points go through the program's interface for dynamics, which can warn of a trajectory's energy whenever the search jumps to an unrelated structure. A real change of electronic state at a given structure shows against its single point, and is then listed as a doubt."}, "known_errors": ["This sort of step hasn't been checked against measurements. Where 17 of our saddles' energies from the gas were set against experiments, mostly for small molecules on silicon and metals, r²SCAN+rVV10 was off by 0.38 eV on average (70% of their mean size), and too low in 16. On the same structures the error was 0.30 eV (55%) in rev-vdW-DF2, 0.28 eV (51%) in RPBE.", "In 97 random steps of this kind, searched with one potential, a second search with twice the tries found a path more than 0.1 eV lower, or one with no barrier, in 16, where barriers averaged 0.9 eV. Three slower ones hadn't ended, and neither search can find a mechanism that wasn't among its routes.", "On our structures, mostly of non-metals, VASP's single points repeated 133 of r²SCAN+rVV10's barriers to 0.008 eV on average (1% of their mean size), and 159 reaction energies to 0.012 eV (1%). A finer k-mesh moved such values by under 0.01 eV on average (under 1%), and by 0.17 eV at most.", "Energies are electronic ones, extrapolated to no smearing, with no zero-point, thermal or entropy terms and no spin–orbit coupling. They hold for this slab and coverage, and the slab's size wasn't varied for this case."], "reacting_bonds": {"site_and_mechanism": "through a ring of four atoms", "bonds_to_form": ["Zn112–Sb114", "Si116–Cl113"], "bonds_to_break": ["Sb114–Si116"], "bonds_free_to_break_or_stay": ["Zn112–Cl113"]}, "outcome": "One saddle was found on the path.", "values": [{"quantity": "barrier"}, {"quantity": "saddle's energy from the gas"}, {"quantity": "reverse barrier"}, {"quantity": "adsorption energy", "definition": "The energy of the adsorbed complex less that of the reactants apart. It's negative where the gas binds, before it reacts. Only places near the reacting sites were searched.", "eV": {"r²SCAN+rVV10": -1.53, "HSE06-D3(BJ)": -1.72, "rev-vdW-DF2": -1.39, "RPBE": -0.17, "ωB97M-V": -1.59}, "agreement": "The slab's 4 methods with dispersion agree on the sign, and span 0.33 eV, or 22% of r²SCAN+rVV10's value. RPBE, without dispersion, has the same sign as r²SCAN+rVV10."}, {"quantity": "reaction energy", "definition": "The energy of the products apart less that of the reactants apart. It's negative where the step releases energy. The surface after was relaxed from this path's end, and may not be in its lowest form.", "eV": {"r²SCAN+rVV10": -0.61, "HSE06-D3(BJ)": -0.62, "rev-vdW-DF2": -0.64, "RPBE": -0.23, "ωB97M-V": -0.67}, "agreement": "The slab's 4 methods with dispersion agree on the sign, and span 0.06 eV, or 10% of r²SCAN+rVV10's value. RPBE, without dispersion, has the same sign as r²SCAN+rVV10."}, {"quantity": "reaction energy to the lowest product found", "definition": "The same equation's energy, to the lowest product of a separate search over sites and conformers, which a learned potential proposed and DFT relaxed. No path to that product was calculated. This case's series take this value. Its route or site, before it relaxed: through a ring of four atoms. In it Zn112 is bonded to O98, O105 and Sb114; Sb114 is bonded to Zn112, Si142 and Si129.", "eV": {"r²SCAN+rVV10": -0.73, "HSE06-D3(BJ)": -0.76, "rev-vdW-DF2": -0.71, "RPBE": -0.29, "ωB97M-V": -0.76}, "agreement": "The slab's 4 methods with dispersion agree on the sign, and span 0.05 eV, or 7% of r²SCAN+rVV10's value. RPBE, without dispersion, has the same sign as r²SCAN+rVV10."}, {"quantity": "reaction energy before anything leaves", "definition": "The energy of the path's end less that of the reactants apart.", "eV": {"r²SCAN+rVV10": -1.19, "HSE06-D3(BJ)": -1.31, "rev-vdW-DF2": -1.17, "RPBE": -0.06, "ωB97M-V": -1.29}, "agreement": "The slab's 4 methods with dispersion agree on the sign, and span 0.14 eV, or 12% of r²SCAN+rVV10's value. RPBE, without dispersion, has the same sign as r²SCAN+rVV10."}, {"quantity": "desorption energy of what leaves", "definition": "The energy of the products apart less that of the path's end. It includes the surface's relaxation afterwards, and no barrier to it was searched for.", "eV": {"r²SCAN+rVV10": 0.58, "HSE06-D3(BJ)": 0.69, "rev-vdW-DF2": 0.53, "RPBE": -0.17, "ωB97M-V": 0.62}, "agreement": "The slab's 4 methods with dispersion agree on the sign, and span 0.16 eV, or 28% of r²SCAN+rVV10's value. RPBE, without dispersion, has the opposite sign to r²SCAN+rVV10."}], "notes": ["No rate is given, since the barrier or the vibrations that were calculated don't support one."], "states": {"about": "All of these are r²SCAN+rVV10's, unless a key names another method. An atom's number is its place in the cell, and a bonded neighbour is any atom within about 1.3 times the sum of the covalent radii, which at a saddle can be a mere contact. Energies count from the surface before the step, with any arriving gas far away. An imaginary wavenumber is from DFT's curvature along a direction that the optimiser's model gave, so its size is a lower limit. A slab's gap and edges are those of the whole thin slab at its k-points, surface states and underside included, so they aren't the material's own. Where a molecule has no bound empty level, its LUMO is a state of its box. The dipole is the whole cell's, and is positive where its positive end is on top.", "in_order": [{"state": "the surface before the step", "is": "a minimum", "lengths_Å": {"Zn112–Cl113": 2.13}, "bonded_neighbours_Å": {"Zn112": "O98 1.79, O105 2.12, Cl113 2.13", "Cl113": "Zn112 2.13"}, "bader_charges_e": {"Zn112": 1.28, "Cl113": -0.61}, "gap_eV": {"r²SCAN+rVV10": 5.82, "HSE06-D3(BJ)": 6.93}, "band_edges_from_the_vacuum_eV": {"r²SCAN+rVV10": {"highest_filled": -7.9, "lowest_empty": -2.08}, "HSE06-D3(BJ)": {"highest_filled": -8.76, "lowest_empty": -1.84}}, "dipole_e_Å": -0.12}, {"state": "the arriving gas", "is": "a molecule of Si₃SbC₉H₂₇", "lengths_Å": {"Sb114–Si116": 2.58}, "bonded_neighbours_Å": {"Sb114": "Si116 2.58, Si142 2.58, Si129 2.58", "Si116": "C117 1.88, C115 1.88, C118 1.88, Sb114 2.58"}, "bader_charges_e": {"Sb114": -0.41, "Si116": 2.31}, "homo_lumo_gap_eV": {"r²SCAN+rVV10": 4.91, "HSE06-D3(BJ)": 4.94}}, {"state": "the adsorbed complex", "is": "a minimum off the path, the lowest that was found with the gas whole, which may lie at another site", "energy_eV": -1.53, "lengths_Å": {"Sb114–Si116": 2.58, "Sb114–Zn112": 2.61, "Sb114–O104": 3.39}, "bonded_neighbours_Å": {"O104": "H108 0.97, Si81 1.62", "Zn112": "O98 1.87, O105 2.29, Cl113 2.26, Sb114 2.61", "Sb114": "Si116 2.58, Si142 2.59, Si129 2.60, Zn112 2.61", "Si116": "C115 1.87, C117 1.87, C118 1.87, Sb114 2.58"}, "bader_charges_e": {"O104": -1.46, "Zn112": 1.06, "Sb114": -0.58, "Si116": 2.42, "sum over the atoms from the gas": 0.43}, "gap_eV": {"r²SCAN+rVV10": 4.9, "HSE06-D3(BJ)": 5.37}, "dipole_e_Å": 0.8}, {"state": "the path's start", "is": "a minimum", "energy_eV": -1.47, "lengths_Å": {"Zn112–Sb114": 2.6, "Si116–Cl113": 4.05, "Sb114–Si116": 2.58, "Zn112–Cl113": 2.25}}, {"state": "the saddle", "is": "a saddle", "energy_eV": -0.06, "lengths_Å": {"Zn112–Sb114": 2.49, "Si116–Cl113": 2.44, "Sb114–Si116": 3.06, "Zn112–Cl113": 2.62}, "angles_deg": {"Si116–Sb114–Zn112": 91, "Cl113–Zn112–Sb114": 84, "Sb114–Si116–Cl113": 76, "Zn112–Cl113–Si116": 104}, "imaginary_wavenumber_per_cm": 113, "bonded_neighbours_Å": {"Zn112": "O98 1.82, O105 2.30, Sb114 2.49, Cl113 2.62", "Cl113": "Si116 2.44, Zn112 2.62", "Sb114": "Zn112 2.49, Si129 2.57, Si142 2.58, Si116 3.06", "Si116": "C117 1.87, C115 1.88, C118 1.89, Cl113 2.44, Sb114 3.06"}, "bader_charges_e": {"Zn112": 0.94, "Cl113": -0.72, "Sb114": -0.48, "Si116": 2.65}, "gap_eV": {"r²SCAN+rVV10": 3.34, "HSE06-D3(BJ)": 3.86}, "dipole_e_Å": 0.55}, {"state": "the path's end", "is": "a minimum", "energy_eV": -1.19, "lengths_Å": {"Zn112–Sb114": 2.5, "Si116–Cl113": 2.12, "Sb114–Si116": 4.66, "Zn112–Cl113": 3.77}, "bonded_neighbours_Å": {"Zn112": "O98 1.82, Sb114 2.50", "Cl113": "Si116 2.12", "Sb114": "Zn112 2.50, Si129 2.59, Si142 2.59", "Si116": "C118 1.85, C117 1.85, C115 1.86, Cl113 2.12"}, "bader_charges_e": {"Zn112": 0.81, "Cl113": -0.78, "Sb114": -0.38, "Si116": 2.94}, "gap_eV": {"r²SCAN+rVV10": 3.89, "HSE06-D3(BJ)": 4.37}, "dipole_e_Å": 0.37, "other_bonds_since_the_reactants": "O105–Zn112 parted"}, {"state": "the surface after the step", "is": "a minimum", "lengths_Å": {"Zn112–Sb114": 2.5}, "bonded_neighbours_Å": {"Zn112": "O98 1.85, O104 2.29, Sb114 2.50", "Sb114": "Zn112 2.50, Si129 2.59, Si142 2.59"}, "bader_charges_e": {"Zn112": 0.78, "Sb114": -0.36}, "gap_eV": {"r²SCAN+rVV10": 3.75, "HSE06-D3(BJ)": 4.23}, "band_edges_from_the_vacuum_eV": {"r²SCAN+rVV10": {"highest_filled": -5.45, "lowest_empty": -1.7}, "HSE06-D3(BJ)": {"highest_filled": -5.76, "lowest_empty": -1.54}}, "dipole_e_Å": -0.04, "other_bonds_since_the_reactants": "O104–Zn112 formed, and O105–Zn112 parted"}, {"state": "the leaving gas", "is": "a molecule of SiC₃H₉Cl", "lengths_Å": {"Si116–Cl113": 2.08}, "bonded_neighbours_Å": {"Cl113": "Si116 2.08", "Si116": "C117 1.86, C118 1.86, C115 1.86, Cl113 2.08"}, "bader_charges_e": {"Cl113": -0.81, "Si116": 2.96}, "homo_lumo_gap_eV": {"r²SCAN+rVV10": 7.08, "HSE06-D3(BJ)": 7.35}}]}, "structures": {"about": "Positions in Å of the reacting groups and the atoms that hold them, with the vacuum along +z. The slab is periodic in its plane, so two bonded atoms may be printed a cell apart. The minima and saddles are r²SCAN+rVV10's.", "the path's start": "O98 1.69 11.33 13.84; O105 1.03 14.71 14.18; Zn112 1.20 12.62 15.09; Cl113 -0.94 12.69 15.77; Sb114 2.81 13.14 17.07; C115 0.31 11.99 19.40; Si116 1.23 13.58 19.07; C117 0.05 14.94 18.58; C118 2.21 14.11 20.58; H119 -0.24 11.68 18.51; H120 -0.41 12.14 20.21; H121 0.97 11.17 19.69; H122 0.57 15.86 18.32; H123 -0.62 15.16 19.42; H124 -0.56 14.63 17.73; H125 2.69 15.08 20.42; H126 2.98 13.39 20.86; H127 1.52 14.22 21.43; C128 3.67 9.64 16.99; Si129 4.38 11.19 17.75; C130 4.38 11.07 19.62; C131 6.12 11.53 17.15; H132 4.27 8.78 17.29; H133 2.64 9.47 17.31; H134 3.69 9.67 15.90; H135 4.81 11.97 20.07; H136 3.38 10.92 20.03; H137 5.00 10.22 19.92; H138 6.76 10.71 17.47; H139 6.15 11.58 16.06; H140 6.53 12.45 17.56; C141 5.29 15.01 15.31; Si142 4.25 15.26 16.82; C143 3.11 16.72 16.62; C144 5.31 15.45 18.35; H145 4.67 14.94 14.42; H146 5.96 15.87 15.19; H147 5.90 14.10 15.37; H148 3.70 17.61 16.36; H149 2.39 16.56 15.82; H150 2.56 16.95 17.54; H151 5.94 16.34 18.24; H152 5.96 14.59 18.50; H153 4.71 15.59 19.26", "the saddle": "O98 1.36 11.34 13.83; O105 1.08 14.69 14.16; Zn112 1.61 12.65 15.06; Cl113 -0.78 12.88 16.08; Sb114 2.35 13.56 17.26; C115 -2.25 13.99 18.39; Si116 -0.50 14.46 17.92; C117 -0.50 16.01 16.88; C118 0.25 14.78 19.62; H119 -2.94 14.00 17.55; H120 -2.61 14.70 19.15; H121 -2.29 12.99 18.84; H122 0.46 16.25 16.43; H123 -0.78 16.86 17.53; H124 -1.25 15.94 16.09; H125 1.19 15.34 19.54; H126 0.47 13.85 20.14; H127 -0.47 15.34 20.22; C128 2.80 10.04 17.69; Si129 3.66 11.60 18.27; C130 3.60 11.72 20.14; C131 5.44 11.60 17.69; H132 3.28 9.16 18.13; H133 1.75 10.02 17.98; H134 2.85 9.94 16.61; H135 4.05 12.65 20.49; H136 2.58 11.68 20.51; H137 4.15 10.88 20.59; H138 5.95 10.71 18.08; H139 5.50 11.57 16.60; H140 5.98 12.48 18.04; C141 5.23 14.88 15.43; Si142 4.12 15.39 16.84; C143 3.25 16.99 16.40; C144 5.10 15.64 18.42; H145 4.66 14.83 14.50; H146 6.02 15.63 15.28; H147 5.70 13.91 15.59; H148 4.00 17.76 16.18; H149 2.64 16.87 15.50; H150 2.61 17.35 17.21; H151 5.84 16.44 18.28; H152 5.64 14.74 18.71; H153 4.45 15.93 19.25", "the path's end": "O98 1.41 11.36 13.85; O105 1.25 14.74 14.26; Zn112 2.50 12.12 15.10; Cl113 -1.09 12.83 15.99; Sb114 2.85 13.00 17.42; C115 -3.42 14.68 17.12; Si116 -1.61 14.34 17.39; C117 -0.54 15.80 16.99; C118 -1.27 13.62 19.06; H119 -3.62 15.07 16.12; H120 -3.78 15.41 17.85; H121 -4.01 13.77 17.25; H122 0.51 15.55 17.11; H123 -0.78 16.64 17.65; H124 -0.68 16.14 15.96; H125 -0.22 13.34 19.14; H126 -1.88 12.74 19.24; H127 -1.49 14.36 19.84; C128 4.20 9.61 17.45; Si129 4.76 11.34 17.95; C130 5.00 11.38 19.81; C131 6.42 11.70 17.14; H132 4.92 8.87 17.79; H133 3.23 9.37 17.89; H134 4.10 9.51 16.37; H135 5.30 12.37 20.15; H136 4.08 11.11 20.34; H137 5.78 10.67 20.12; H138 7.14 10.94 17.45; H139 6.35 11.69 16.05; H140 6.80 12.67 17.45; C141 5.35 14.87 15.35; Si142 4.31 15.06 16.88; C143 3.21 16.56 16.65; C144 5.42 15.37 18.37; H145 4.72 14.82 14.46; H146 6.01 15.74 15.23; H147 5.98 13.97 15.37; H148 3.83 17.43 16.39; H149 2.50 16.41 15.84; H150 2.66 16.81 17.56; H151 6.01 16.28 18.21; H152 6.11 14.55 18.55; H153 4.83 15.51 19.28"}, "run_times": ["search for the lowest product with the learned potential PET-MAD and D3(BJ), 2 runs (115 to 153 atoms): 664 to 994 s each on 16 vCPUs (AMD EPYC).", "first guesses at the step's saddles with the learned potential PET-MAD and D3(BJ), 2 runs (115 to 153 atoms): 486 to 682 s each on 16 vCPUs (AMD EPYC).", "relaxations with a learned potential, and not DFT, 3 runs (113 to 153 atoms): 43 to 65 s each on one shared H100.", "checks of the proposed structures with the learned potential PET-MAD and D3(BJ), 3 runs (115 to 153 atoms): 39 to 516 s each on 8 vCPUs (AMD EPYC, Intel Xeon).", "r²SCAN+rVV10 relaxation in our DFT code, with the learned potential PET-MAD choosing the steps, 15 runs (112 to 153 atoms): 25 to 391 s each on 16 vCPUs (AMD EPYC, Intel Xeon).", "r²SCAN+rVV10 single point in our DFT code, with a search for lower electronic states, 18 runs (112 to 153 atoms): 40 to 289 s each on 16 vCPUs (AMD EPYC, Intel Xeon).", "r²SCAN+rVV10 relaxation of a molecule in our DFT code, with the learned potential PET-MAD choosing the steps, 2 runs (3 to 14 atoms): 29 to 48 s each on 8 vCPUs (AMD EPYC, Intel Xeon).", "r²SCAN+rVV10 single point of a molecule in our DFT code, with a search for lower electronic states, 2 runs (3 to 14 atoms): 30 to 90 s each on 8 vCPUs (AMD EPYC, Intel Xeon).", "search for the step's paths with the learned potential PET-MAD and D3(BJ) (153 atoms): 8,767 s on 16 vCPUs (AMD EPYC).", "searches for saddles and their ends with a learned potential, and not DFT, 3 runs (153 atoms): 37 to 177 s each on one shared H100.", "turning groups about their bonds, with no energies: 3 s on 4 vCPUs (AMD EPYC).", "r²SCAN+rVV10 relaxation of a molecule in our DFT code, with the learned potential PET-MAD choosing the steps (40 atoms): 32 s on 16 vCPUs (AMD EPYC).", "r²SCAN+rVV10 single point of a molecule in our DFT code, with a search for lower electronic states (40 atoms): 91 s on 16 vCPUs (Intel Xeon).", "r²SCAN+rVV10 search for saddles and their ends in our DFT code, with the learned potential PET-MAD choosing the steps (153 atoms): 2,066 s on 16 vCPUs (AMD EPYC).", "rev-vdW-DF2 single point in our DFT code, with a search for lower electronic states, 2 runs (113 to 139 atoms): 77 to 91 s each on 16 vCPUs (Intel Xeon).", "RPBE single point in our DFT code, with a search for lower electronic states, 2 runs (113 to 139 atoms): 41 to 62 s each on 16 vCPUs (AMD EPYC, Intel Xeon).", "HSE06-D3(BJ) single point in our DFT code, with a search for lower electronic states, 2 runs (113 to 139 atoms): 17 to 18 s each on one H100.", "ωB97M-V single point in our DFT code, with a search for lower electronic states, 2 runs (113 to 139 atoms): 33 to 34 s each on one H100.", "rev-vdW-DF2 single point of a molecule in our DFT code, with a search for lower electronic states (40 atoms): 25 s on 16 vCPUs (AMD EPYC).", "RPBE single point of a molecule in our DFT code, with a search for lower electronic states (40 atoms): 51 s on 16 vCPUs (Intel Xeon).", "HSE06-D3(BJ) single point of a molecule in our DFT code, with a search for lower electronic states (40 atoms): 102 s on 16 vCPUs (AMD EPYC).", "ωB97M-V single point of a molecule in our DFT code, with a search for lower electronic states (40 atoms): 185 s on 16 vCPUs (AMD EPYC).", "rev-vdW-DF2 single point of a molecule in our DFT code, with a search for lower electronic states (14 atoms): 34 s on 8 vCPUs (AMD EPYC 9755).", "RPBE single point of a molecule in our DFT code, with a search for lower electronic states (14 atoms): 36 s on 8 vCPUs (Intel Xeon).", "HSE06-D3(BJ) single point of a molecule in our DFT code, with a search for lower electronic states (14 atoms): 90 s on 8 vCPUs (Intel Xeon).", "ωB97M-V single point of a molecule in our DFT code, with a search for lower electronic states (14 atoms): 166 s on 8 vCPUs (AMD EPYC 9755).", "rev-vdW-DF2 single points on 4 structures in our DFT code, with a search for lower electronic states (153 atoms): 340 s on 16 vCPUs (AMD EPYC).", "RPBE single points on 4 structures in our DFT code, with a search for lower electronic states (153 atoms): 304 s on 16 vCPUs (Intel Xeon).", "HSE06-D3(BJ) single points on 4 structures in our DFT code, with a search for lower electronic states (153 atoms): 80 s on one H100.", "ωB97M-V single points on 4 structures in our DFT code, with a search for lower electronic states (153 atoms): 123 s on one H100.", "r²SCAN+rVV10 force constants by finite differences in our DFT code, 6 runs (40 to 153 atoms): 293 to 1,637 s each on 16 vCPUs (AMD EPYC, Intel Xeon).", "r²SCAN+rVV10 force constants by finite differences in our DFT code (14 atoms): 203 s on 8 vCPUs (AMD EPYC 9755)."]}